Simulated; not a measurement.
{"formula": "La2NiFeO6", "space_group": "C2/m", "property": "magnetocrystalline anisotropy and orbital moments", "method": {"name": "r²SCAN with spin–orbit coupling, by second variation with a local stand-in for r²SCAN's exchange–correlation kernel in the spins' response", "program": "dft", "known_error": "On 20 ferromagnetic metals in our tests, given their measured structures and orders, it had the measured easy direction for 15 and the anisotropy constant within a factor of two for 10, but another order can reverse its sign."}, "notes": ["These values belong to the calculated collinear order, which may well not be the real one, and another order would have others.", "The finest k-mesh has 2,744 points, with 75 empty bands and a smearing of 0.1 eV.", "An element's sites are numbered as they come in the structure.", "The remaining notes are on the crystal's structure and ground state.", "r²SCAN+U can choose the wrong magnetic order, or give one to a crystal that really has none."], "caution": "The crystal's structure or ground state is in some doubt; see the notes after the results.", "structure": {"cell": {"a": 9.552, "b": 5.466, "c": 5.551, "beta": 125.57}, "sites": [["La", "4i", 0.2505, 0, 0.7562], ["Ni", "2a", 0, 0, 0], ["Fe", "2d", 0, 0.5, 0.5], ["O", "4i", 0.2527, 0, 0.3258], ["O", "8j", 0.0398, 0.2517, 0.7868]], "relaxed_in": "r²SCAN+U (U = 2.4 eV on Ni and 2.5 eV on Fe)", "starting_structure": "a calculated one from the Alexandria database"}, "values": {"anisotropy_constant_MJ_per_m3": null}, "ground_state": {"method": "r²SCAN+U", "program": "dft", "energy_above_hull_meV_per_atom": 11, "magnetic_order": "ferromagnetic"}, "notes_on_the_results": {"notes": ["None of the figures below is given as a value, since it is an oxide or a halide that comes out as a metal, which is often false and then spoils the anisotropy.", "Spin–orbit coupling is added to the collinear state by second variation. In r²SCAN the spin moments within atomic spheres are Ni 1.40, Fe 3.55, O1 0.11, O2 0.11 μB. This calculation leaves out the U, so its moments and gap differ from the ground state's. The net spin moment gives μ₀M = 0.59 T. The magnetic atoms are taken to be those of Ni and Fe.", "The easiest direction comes out as [201]. Spins along [0.21 0 1] cost 0.0069 meV per magnetic atom more, and along b, the hardest, 0.0302. The barrier between the first two is K = 0.0187 MJ/m³, to within about 0.0109 from the k-points and their smearing.", "Orbital moments within atomic spheres, in second variation, with the spins along [201] and then along [0.21 0 1], and positive where parallel to the atom's spin: Ni 0.067 and 0.066; Fe 0.012 and 0.013 μB.", "The remaining notes are on the crystal's structure and ground state.", "The crystal comes out as a metal with its U, which suits insulators: a U favours moments, and an order of charges or orbitals that would open a gap can be missed."]}, "run_times": {"this_property": ["r²SCAN single point with force-theorem magnetic anisotropy, 2 runs (10 atoms, 7×7×7 k-mesh, spin-polarised): 55 s and 1.8 min (14×14×14 k-mesh for the non-self-consistent bands) on 16 vCPUs (AMD EPYC).", "pymatgen, Ewald sums of magnetic dipoles: 1 s on 4 vCPUs (AMD EPYC).", "Together these used 43 vCPU-minutes."]}}